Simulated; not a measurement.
{"formula": "LiSnN", "space_group": "C2/m", "property": "Bader charges", "method": {"name": "r²SCAN+rVV10, with Bader's analysis of the density", "program": "our DFT code", "known_error": "In our tests on over 100 crystals, our DFT code's and VASP's mean charges of an element differed by 0.01 e in the median, and by about 0.3 e at most, in perchlorates, where our DFT code's match a calculation with all the electrons."}, "notes": ["A Bader charge is not an oxidation state: in a salt it's usually smaller, and in an alloy it also counts how the atoms share the space.", "Our own script averages the atoms' charges, and gives any maximum of the density on a bond between two like atoms of a non-metal or metalloid to those atoms.", "Electrons between the atoms, as in an electride, count as an atom's unless the density has a maximum there.", "The values leave out spin–orbit coupling."], "caution": "The crystal's structure or ground state is in some doubt; see the notes after the results.", "values": {"mean_charges_e": {"Li": 0.88, "Sn": 0.91, "N": -1.79}, "mean_basin_volumes_Å3": {"Li": 3.4, "Sn": 23.9, "N": 16.5}}, "structure": {"cell": {"a": 10.877, "b": 3.217, "c": 5.551, "beta": 115.27}, "sites": [["Li", "4i", 0.1659, 0, 0.3497], ["Sn", "4i", 0.3854, 0, 0.1875], ["N", "4i", 0.235, 0, 0.757]], "relaxed_in": "r²SCAN+rVV10", "starting_structure": "a calculated one from the Alexandria database"}, "ground_state": {"method": "r²SCAN+rVV10", "program": "our DFT code", "energy_above_hull_meV_per_atom": 49, "magnetic_order": "none"}, "notes_on_the_results": {"notes": ["The remaining notes are on the crystal's structure and ground state.", "The ground state's bands, in r²SCAN+rVV10, touch or overlap only slightly, and that functional can close a real gap."]}, "run_times": {"this_property": ["Our DFT code, r²SCAN+rVV10 single point with Bader charges (6 atoms, 1,125 k-points): 8 s on 16 vCPUs (Intel Xeon)."]}}